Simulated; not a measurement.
{"material": "amorphous SiO₂/largely crystalline HfO₂ with an oxide layer of Sn, at 3.6×10¹⁴ cations/cm²", "family": "thinner and thicker dipole layers between amorphous silica and largely crystalline hafnia", "design": {"dopant": "Sn", "codopant": null, "share": 50, "cations": 4}, "added_cations_1e14_per_cm2": {"Sn": 3.63}, "method": "Learned potentials made this structure. NEP89 quenched the two films, and PET-MAD relaxed them, and then, with every mass set to 25 u, melted the middle of the stack at 5000 K, held it at 3200 K for 4.5 ps, cooled it to 1400 K in 9 ps and then to 100 K, and relaxed it. r²SCAN at 500 eV (PAW, Γ point, dipole correction) then relaxed it for up to 12 steps, towards 0.12 eV/Å. Atoms tagged 0 stayed where the potentials put them, and those tagged 2 moved as one body. The undoped stacks' and crystalline oxides' values were calculated beforehand in the DFT code, with the same PAW files. A threshold shift is the vacuum step of a blank, which is the same stack with a layer of HfO₂, less this stack's. The blank's layer has as many cations as this one. What HSE06 adds to the blank is taken from a blank with eight. No cell was tested for whether bonds still join the silica to the hafnia.", "check_against_measurements": "At this dose the method failed its check. With La, Al and Y, mean shifts from the blank were 0.165 V off, where predicting no shift gives 0.166, though the three came out in the measured order. From the stack with no layer, which wasn't the check's zero, they were 0.05 V off. The measured values were interpolated or scaled from other doses, and the other elements and quantities are unchecked at this one. No measured shift was compared for Sn.", "limits": "There is no silicon channel, gate metal or fixed charge, and the layer was put at the interface by hand. The potentials have no explicit long-range electrostatics. PET-MAD's energies favour large dipoles more than r²SCAN's do, so it probably exaggerates differences between layers. The slab's free faces can set its gap. The melt's height is fixed by an assumed volume for each oxide, which the added thickness mostly repeats.", "note": "This is one small glass. Its step scatters from glass to glass by 0.6 to 1.2 V, depending on the layer, so only the mean of many is a prediction. A state's shares are as the DFT code divides it among the atoms, and another division would give other shares.", "zero_of_the_shifts": "The blank only adds HfO₂ to HfO₂, which should shift nothing, yet its vacuum step lies 0.21 ± 0.05 V from that of the stack with no layer, for an unknown cause. So the zero of these shifts is unsure by about that much, and those from the blank were mostly more negative than the measured ones. This layer's mean shift is negative from the blank and positive from the stack with no layer, so the calculation doesn't show which way it moves a threshold.", "threshold_shift_of_all_cells_V": {"mean": -0.082, "standard_error": 0.066, "cells": 118, "mean_from_the_stack_with_no_layer": 0.111}, "r2SCAN": {"vacuum_step_hafnia_less_silica_eV": -1.766, "slab_gap_eV": 3.494, "highest_filled_state_shares": {"O": 0.96, "Si": 0.0, "Hf": 0.03, "Sn": 0.01}, "lowest_empty_state_shares": {"O": 0.56, "Si": 0.01, "Hf": 0.13, "Sn": 0.3}, "threshold_shift_V": 0.39, "largest_force_left_eV_per_angstrom": 0.107, "dopants": {"Sn": {"effective_coordination_number": 4.72, "oxygen_bond_angstrom": 2.023, "share_of_its_oxygens_on_Si": 0.16, "share_of_its_oxygens_on_Hf": 0.89}}, "Si_O_Si_bridges": 44, "oxygens_on_one_Si": 8, "O_O_bonds": 0}, "structure_from_the_learned_potentials": {"cell_angstrom": [10.5, 10.5, 28.0], "elements": "O O O O Si O O Si O O O Si O O Si O O Si O O O O O O O O O O Si O Si O Si O O Si O Si O O O O Si O Si O O Si O O Si Si Si O O Si O O O O O Si Si O Si Si O Si Si Si O O O O O O O O O O Hf Hf Hf Hf Hf O Hf O O Hf Hf O O O O O O O O Hf O O O Hf Hf O Hf O O Hf Hf O Hf O O Hf O O O O O O Hf O O Hf Hf Hf O O Hf Hf Hf O Hf O O O O O O O O O O O O O O O Sn O O Sn Sn Sn", "tags": "010000101011000010001100101101100111011101101010101010001111111000110110212121212221211122121222221122121221111222212111122112112111222211111221111111111111", "positions_angstrom": [[1.927, 1.31, 7.759], [8.135, 9.197, 13.198], [3.949, 4.829, 5.988], [0.362, 1.265, 5.638], [1.901, 1.433, 6.126], [4.692, 8.739, 5.504], [3.896, 6.717, 13.167], [2.369, 4.428, 6.118], [1.136, 0.966, 13.011], [0.579, 6.617, 7.562], [0.441, 6.579, 11.833], [4.514, 5.959, 14.473], [9.398, 4.539, 7.339], [5.057, 4.369, 8.189], [8.849, 8.543, 6.184], [2.846, 0.21, 5.612], [0.291, 9.186, 12.116], [0.757, 1.27, 8.876], [10.086, 7.746, 5.463], [2.122, 8.178, 5.983], [9.286, 0.734, 11.843], [0.169, 4.134, 12.111], [7.41, 8.107, 5.551], [7.438, 3.297, 8.564], [5.716, 2.918, 10.533], [5.612, 6.641, 6.798], [5.353, 7.848, 9.614], [2.482, 8.059, 11.247], [5.364, 5.053, 6.758], [2.003, 4.983, 10.29], [4.249, 2.424, 10.995], [6.166, 9.104, 7.622], [8.04, 3.655, 7.087], [3.029, 3.244, 11.732], [10.166, 5.198, 9.592], [9.008, 8.139, 9.361], [9.86, 1.13, 8.071], [0.348, 0.292, 11.789], [3.443, 2.506, 9.542], [0.87, 2.716, 9.695], [2.357, 2.89, 5.565], [4.968, 10.386, 9.802], [6.513, 6.899, 10.325], [6.804, 4.389, 6.277], [2.258, 3.374, 10.256], [1.598, 4.3, 7.574], [4.695, 9.041, 12.158], [5.981, 8.136, 6.314], [6.746, 0.218, 11.652], [1.528, 5.65, 5.363], [5.216, 10.364, 11.425], [9.491, 1.085, 6.484], [6.143, 3.958, 9.355], [8.904, 10.156, 6.032], [3.611, 9.394, 7.81], [0.962, 7.053, 6.045], [4.345, 1.12, 11.917], [0.098, 8.021, 9.755], [7.997, 6.931, 9.655], [0.895, 0.308, 10.207], [6.218, 5.323, 10.196], [8.184, 10.039, 11.771], [3.431, 8.151, 12.585], [8.875, 8.168, 7.758], [4.966, 9.235, 8.701], [0.256, 5.11, 8.077], [6.096, 6.068, 14.44], [0.522, 5.205, 10.953], [3.306, 9.262, 6.211], [0.862, 8.022, 11.185], [2.623, 8.826, 13.819], [8.444, 2.309, 6.264], [2.543, 6.63, 22.574], [1.035, 4.384, 17.447], [2.539, 1.381, 22.577], [2.438, 10.034, 18.959], [6.041, 9.07, 22.633], [1.94, 7.75, 17.545], [4.288, 1.42, 20.623], [2.98, 1.955, 15.391], [9.542, 5.259, 21.103], [4.291, 2.673, 22.207], [0.792, 7.922, 22.205], [0.621, 2.678, 18.586], [7.79, 7.923, 22.205], [3.97, 6.696, 15.928], [4.375, 6.188, 18.12], [1.044, 9.654, 15.923], [7.79, 1.423, 20.622], [0.791, 2.672, 22.206], [0.788, 1.124, 14.982], [2.542, 9.07, 22.637], [1.53, 5.844, 15.076], [0.793, 4.144, 20.817], [0.787, 1.421, 20.621], [2.542, 3.822, 22.635], [9.54, 6.627, 22.575], [7.788, 6.672, 20.62], [6.733, 1.226, 16.43], [0.64, 9.714, 17.944], [6.039, 6.629, 22.575], [9.541, 3.818, 22.628], [3.921, 4.473, 14.534], [2.544, 0.009, 21.108], [7.557, 7.15, 13.685], [6.041, 1.38, 22.577], [6.041, 5.259, 21.104], [9.371, 0.807, 14.958], [5.852, 5.18, 19.011], [7.786, 7.799, 17.476], [0.731, 6.228, 18.399], [7.791, 9.396, 20.817], [6.041, 0.009, 21.107], [9.542, 9.067, 22.628], [6.042, 3.821, 22.632], [7.731, 1.042, 18.297], [4.289, 6.67, 20.618], [5.519, 7.926, 18.089], [6.104, 10.469, 19.048], [2.484, 2.832, 19.162], [6.475, 2.759, 18.62], [4.291, 4.143, 20.818], [4.291, 7.921, 22.205], [9.578, 5.191, 19.057], [0.821, 1.278, 17.238], [7.792, 2.673, 22.206], [4.366, 9.72, 18.342], [4.397, 2.887, 18.784], [4.291, 9.394, 20.818], [7.716, 5.848, 17.192], [7.686, 10.281, 15.193], [2.521, 3.972, 15.814], [9.543, 0.008, 21.105], [0.795, 9.395, 20.818], [2.542, 5.258, 21.105], [7.791, 4.145, 20.816], [9.641, 0.158, 19.001], [4.305, 1.221, 17.697], [8.104, 9.832, 17.195], [7.584, 8.156, 15.52], [9.016, 2.733, 18.206], [9.541, 1.376, 22.578], [0.79, 6.67, 20.62], [4.016, 4.245, 17.299], [8.444, 9.318, 10.324], [2.632, 5.748, 19.039], [3.933, 9.57, 16.375], [9.036, 5.931, 13.958], [5.84, 0.093, 14.357], [9.866, 7.857, 17.987], [0.187, 4.944, 13.924], [0.754, 3.242, 14.887], [6.749, 7.219, 11.884], [4.701, 0.938, 15.691], [7.769, 4.322, 18.441], [2.498, 8.187, 15.661]]}, "structure_after_r2SCAN": {"cell_angstrom": [10.5, 10.5, 28.0], "elements": "O O O O Si O O Si O O O Si O O Si O O Si O O O O O O O O O O Si O Si O Si O O Si O Si O O O O Si O Si O O Si O O Si Si Si O O Si O O O O O Si Si O Si Si O Si Si Si O O O O O O O O O O Hf Hf Hf Hf Hf O Hf O O Hf Hf O O O O O O O O Hf O O O Hf Hf O Hf O O Hf Hf O Hf O O Hf O O O O O O Hf O O Hf Hf Hf O O Hf Hf Hf O Hf O O O O O O O O O O O O O O O Sn O O Sn Sn Sn", "tags": "010000101011000010001100101101100111011101101010101010001111111000110110212121212221211122121222221122121221111222212111122112112111222211111221111111111111", "positions_angstrom": [[1.927, 1.31, 7.759], [8.098, 9.362, 13.078], [3.949, 4.829, 5.988], [0.362, 1.265, 5.638], [1.901, 1.433, 6.126], [4.692, 8.739, 5.504], [3.884, 6.83, 12.97], [2.369, 4.428, 6.118], [1.155, 1.076, 12.875], [0.579, 6.617, 7.562], [0.512, 6.649, 11.796], [4.474, 6.136, 14.314], [9.398, 4.539, 7.339], [5.057, 4.369, 8.189], [8.849, 8.543, 6.184], [2.846, 0.21, 5.612], [0.27, 9.241, 12.089], [0.757, 1.27, 8.876], [10.086, 7.746, 5.463], [2.122, 8.178, 5.983], [9.313, 0.828, 11.684], [0.091, 4.225, 12.05], [7.41, 8.107, 5.551], [7.438, 3.297, 8.564], [5.696, 2.958, 10.533], [5.612, 6.641, 6.798], [5.307, 7.848, 9.596], [2.481, 8.196, 11.088], [5.364, 5.053, 6.758], [1.97, 5.02, 10.224], [4.214, 2.5, 10.957], [6.166, 9.104, 7.622], [8.04, 3.655, 7.087], [2.995, 3.316, 11.694], [10.125, 5.247, 9.571], [8.969, 8.172, 9.346], [9.86, 1.13, 8.071], [0.357, 0.337, 11.71], [3.424, 2.575, 9.5], [0.841, 2.713, 9.705], [2.357, 2.89, 5.565], [5.004, 10.438, 9.739], [6.482, 6.921, 10.297], [6.804, 4.389, 6.277], [2.224, 3.413, 10.218], [1.598, 4.3, 7.574], [4.75, 9.132, 12.058], [5.981, 8.136, 6.314], [6.755, 0.411, 11.547], [1.528, 5.65, 5.363], [5.236, 10.483, 11.355], [9.491, 1.085, 6.484], [6.149, 3.977, 9.348], [8.904, 10.156, 6.032], [3.611, 9.394, 7.81], [0.962, 7.053, 6.045], [4.284, 1.175, 11.845], [0.053, 8.066, 9.738], [7.974, 6.961, 9.658], [0.947, 0.279, 10.159], [6.214, 5.343, 10.188], [8.168, 10.182, 11.646], [3.447, 8.273, 12.407], [8.875, 8.168, 7.758], [4.966, 9.235, 8.701], [0.256, 5.11, 8.077], [6.056, 6.224, 14.364], [0.505, 5.273, 10.903], [3.306, 9.262, 6.211], [0.864, 8.108, 11.128], [2.616, 8.973, 13.606], [8.444, 2.309, 6.264], [2.454, 6.955, 22.312], [0.936, 4.646, 17.242], [2.449, 1.706, 22.315], [2.363, 10.333, 18.708], [5.951, 9.395, 22.371], [1.916, 8.026, 17.327], [4.198, 1.745, 20.361], [2.91, 2.194, 15.177], [9.452, 5.584, 20.841], [4.202, 2.998, 21.945], [0.703, 8.247, 21.942], [0.527, 2.946, 18.358], [7.7, 8.248, 21.942], [3.917, 6.95, 15.72], [4.273, 6.497, 17.879], [1.006, 9.904, 15.715], [7.701, 1.748, 20.36], [0.702, 2.997, 21.943], [0.712, 1.363, 14.805], [2.452, 9.396, 22.374], [1.501, 6.018, 14.887], [0.703, 4.469, 20.554], [0.698, 1.746, 20.359], [2.452, 4.147, 22.372], [9.45, 6.952, 22.313], [7.699, 6.997, 20.358], [6.654, 1.51, 16.189], [0.558, 9.996, 17.725], [5.95, 6.954, 22.313], [9.452, 4.143, 22.366], [3.897, 4.649, 14.382], [2.454, 0.334, 20.846], [7.501, 7.325, 13.621], [5.951, 1.705, 22.315], [5.951, 5.584, 20.842], [9.3, 1.037, 14.723], [5.776, 5.518, 18.75], [7.683, 8.12, 17.317], [0.651, 6.512, 18.137], [7.701, 9.721, 20.555], [5.952, 0.334, 20.845], [9.452, 9.392, 22.366], [5.952, 4.146, 22.369], [7.652, 1.367, 18.046], [4.199, 6.995, 20.356], [5.429, 8.243, 17.881], [6.025, 10.797, 18.795], [2.394, 3.103, 18.919], [6.395, 3.087, 18.389], [4.201, 4.468, 20.555], [4.201, 8.246, 21.943], [9.476, 5.515, 18.8], [0.736, 1.542, 17.019], [7.702, 2.998, 21.943], [4.295, 10.034, 18.11], [4.307, 3.176, 18.541], [4.202, 9.719, 20.556], [7.641, 6.185, 16.957], [7.619, 10.522, 14.973], [2.453, 4.198, 15.626], [9.453, 0.334, 20.843], [0.705, 9.72, 20.556], [2.452, 5.583, 20.842], [7.701, 4.47, 20.554], [9.562, 0.498, 18.754], [4.232, 1.523, 17.444], [8.041, 10.128, 16.98], [7.434, 8.43, 15.372], [8.917, 3.057, 17.925], [9.452, 1.702, 22.315], [0.7, 6.995, 20.358], [3.928, 4.54, 17.094], [8.383, 9.387, 10.246], [2.537, 6.032, 18.796], [3.894, 9.86, 16.133], [8.987, 6.132, 13.909], [5.787, 0.357, 14.127], [9.809, 8.172, 17.773], [0.116, 5.136, 13.797], [0.655, 3.445, 14.758], [6.705, 7.3, 11.837], [4.654, 1.23, 15.444], [7.68, 4.649, 18.17], [2.486, 8.482, 15.465]]}, "run_times": ["melt and quench of 2 cells with the learned potential PET-MAD, 64 runs (156 atoms): 2,024 to 5,084 s each on 4 vCPUs (AMD EPYC, Intel Xeon).", "r²SCAN relaxation, 128 runs (156 atoms): 91 to 918 s each on 16 vCPUs (AMD EPYC, Intel Xeon).", "HSE06 single point, 4 runs (156 atoms): 401 to 711 s each on 16 vCPUs (AMD EPYC, Intel Xeon)."]}